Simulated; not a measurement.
{"formula": "SrZn(AsO4)(OH)", "space_group": "P2_12_12_1", "property": "elastic stiffness", "method": {"name": "r²SCAN, from the stresses under strains of about 1% with the atoms relaxed, at 0 K", "program": "dft", "known_error": "In our tests of r²SCAN on semiconductors and insulators without moments, the bulk modulus was typically 6% from the measured one (167 crystals), and the shear modulus 4%, mostly too high (57)."}, "notes": ["The constants are the independent ones, in Voigt's notation, with x along a and y in the plane of a and b.", "The first three moduli are a polycrystal's, as Hill's means of Reuss's and Voigt's bounds, and they give the sound speeds and the Debye temperature. The hydrostatic bulk modulus is a single crystal's, in the limit of zero pressure. The minimum conductivity is Cahill's estimate of what vibrations alone would carry in the same solid fully disordered, at high temperature, and isn't the crystal's.", "An elastically stable crystal can still have unstable vibrations.", "The remaining notes are on the crystal's structure and ground state.", "The gap in r²SCAN is typically 20 to 30% too narrow, by our tests."], "values": {"bulk_modulus_GPa": 77.1, "shear_modulus_GPa": 41.1, "young_modulus_GPa": 105, "poisson_ratio": 0.27, "elastically_stable": true, "elastic_constants_GPa": {"C11": 153, "C12": 46.0, "C13": 55.6, "C22": 98.7, "C23": 43.3, "C33": 178, "C44": 33.6, "C55": 35.4, "C66": 46.6}, "density_g_per_cm3": 4.79, "hydrostatic_bulk_modulus_GPa": 74.3, "bulk_modulus_bounds_GPa": [74.3, 79.9], "shear_modulus_bounds_GPa": [40.0, 42.1], "universal_anisotropy_index": 0.33, "bulk_over_shear_modulus": 1.88, "young_moduli_along_x_y_z_GPa": [124, 80.4, 150], "linear_compressibilities_along_x_y_z_per_TPa": [3.31, 7.36, 2.79], "longitudinal_sound_speed_km_per_s": 5.25, "transverse_sound_speed_km_per_s": 2.93, "mean_sound_speed_km_per_s": 3.26, "debye_temperature_K": 425, "minimum_lattice_thermal_conductivity_W_per_m_K": 1.2}, "structure": {"cell": {"a": 6.035, "b": 7.656, "c": 9.276}, "sites": [["Sr", "4a", 0.0278, 0.1341, 0.1687], ["Zn", "4a", 0.2345, 0.268, 0.5094], ["H", "4a", 0.0144, 0.0031, 0.4917], ["As", "4a", 0.0136, 0.6217, 0.6841], ["O", "4a", 0.005, 0.1115, 0.4365], ["O", "4a", 0.0096, 0.9462, 0.9293], ["O", "4a", 0.0671, 0.7917, 0.5728], ["O", "4a", 0.2288, 0.1457, 0.725], ["O", "4a", 0.2392, 0.6078, 0.7931]], "relaxed_in": "r²SCAN", "starting_structure": "a calculated one from the Materials Project"}, "ground_state": {"method": "r²SCAN", "program": "dft", "energy_above_hull_meV_per_atom": 0, "magnetic_order": "none"}, "run_times": {"this_property": ["r²SCAN relaxation in a fixed cell for the elastic constants, 7 runs (36 atoms, 54 k-points): from 18 s (2 steps) to 61 s (6 steps) on 16 vCPUs, summing to 5.3 min."]}}